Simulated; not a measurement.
{"formula": "La2Ni3AuAs4", "space_group": "P-4m2", "property": "optical response and colour of a metal", "method": {"name": "r²SCAN", "program": "dft", "known_error": "In our tests on 21 metals, its reflectance near 633 nm missed the measured one by 4 percentage points in the median, but by 19 to 28 in copper, TiN and AuAl₂, and in an earlier test by 38 in VN."}, "notes": ["The spectrum is that of independent particles, without local fields or spin–orbit coupling. The free electrons' damping isn't calculated, but taken as 0.1 eV. The transitions between bands are smeared by 0.1 eV, and their lifetimes, which would smooth peaks and dips, are left out.", "A reflectance is a flat surface's at normal incidence, and the colour is that of its mirror reflection in daylight. They and ε are means over polarisations. The film is free-standing and has that mean ε, and the sunlight is AM1.5G. The sphere is far smaller than the wavelength, and a value for a range is a mean over photon energy.", "r²SCAN misplaces the f levels of La, so the transitions from or to them are unreliable.", "The lowest plasmon is taken as the first energy at which ε₁ rises through zero with an ε₂ under 2, or under 5 if that zero is sharp. The strongest peak of energy loss can lie far higher. Over 8 eV ε₁ often grazes zero, so the plasmon can be many eV wide, and another zero could have counted. Its energy hasn't been tested against measurement."], "values": {"unscreened_plasma_energy_of_free_electrons_eV": 3.28, "least_unscreened_plasma_energy_over_polarisations_eV": 2.79, "polarisation_of_plasmon_and_onset": "across c", "lowest_plasmon_eV": 15.77, "interband_onset_eV": null, "reflectance_percent": {"450 nm": 42, "550 nm": 45, "633 nm": 49, "650 nm": 49}, "permittivity_at_633_nm": {"ε1": 2.4, "ε2": 16}, "interband_ε2": {"0.5 eV": 51, "0.75 eV": 42, "1 eV": 27, "1.25 eV": 18, "1.5 eV": 18, "2 eV": 16, "3 eV": 13, "5 eV": 8.8}, "colour_CIELAB": {"L*": 74, "a*": 1, "b*": 4, "C*": 4}, "sunlight_absorbed_by_an_opaque_piece_percent": 48, "daylight_through_a_10_nm_film_percent": 30, "width_of_hyperbolic_range_eV": 0.0, "absorption_of_a_small_sphere_in_water_um2_per_um3": {"400 to 700 nm": 16, "700 to 1350 nm": 6.8}, "mean_interband_ε2_from_800_to_2500_nm": 29}, "structure": {"cell": {"a": 4.335, "c": 9.622}, "sites": [["La", "2g", 0, 0.5, 0.2562], ["Ni", "1a", 0, 0, 0], ["Ni", "2g", 0, 0.5, 0.6069], ["Au", "1b", 0.5, 0.5, 0], ["As", "1c", 0.5, 0.5, 0.5], ["As", "1d", 0, 0, 0.5], ["As", "2g", 0, 0.5, 0.855]], "relaxed_in": "r²SCAN", "starting_structure": "a calculated one from the Alexandria database"}, "ground_state": {"method": "r²SCAN", "program": "dft", "energy_above_hull_meV_per_atom": 43, "magnetic_order": "none"}, "notes_on_the_results": {"notes": ["The free electrons' plasma energy is 3.28 eV (3.5 across c and 2.8 along c). The plasmon is given for light polarised across c, where the crystal conducts best. That polarisation's ε₁ first rises through zero at 1.31 eV, but with an ε₂ of 19 that is too damped to count as a plasmon. The lowest zero that is sharp, or has little loss, is the plasmon at 15.77 eV.", "For light polarised across c, the ε₂ of the transitions between bands is already over 1 at 0.3 eV, the lowest energy that is looked at, so no onset is given. A clear window, in which it stays under 1 just above the plasmon, is looked for only where the plasmon lies under 5 eV.", "At 633 nm, by axis, ε is −0.24 + 17i across c and 7.7 + 15i along c. Depending on the polarisation, it reflects 51% across c and 43% along c, a contrast of 8 points.", "The absorption of a small sphere of it in water has no strong, clear peak between 0.5 and 5 eV, but rises to 54 μm² per μm³ by 5 eV. The sphere's plasmon needs ε₁ near −3.5 and a small ε₂.", "From 4.63 eV to 6.46 eV, ε₁ is negative for one polarisation and positive for another, and that is the widest of several such stretches. But to count as hyperbolic it has to be larger in size than ε₂ in both, and no such range is 0.05 eV wide. Within that stretch it comes nearest at 5.68 eV, where ε is −1.5 + 7.5i across c and 1.4 + 6.7i along c."]}, "run_times": {"this_property": ["r²SCAN single point with independent-particle optics (10 atoms, 300 k-points, 75-point k-mesh for the optics, 171 bands, k·p interpolation between the k-points): 99 s on 4 vCPUs (AMD EPYC)."]}}